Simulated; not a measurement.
{"formula": "Ni2PdSe2", "space_group": "I4/mmm", "property": "magnetic moments under pressure", "method": {"name": "r²SCAN, from cells of slightly less and more volume with the shape and atoms relaxed, at 0 K", "program": "dft", "known_error": "In our tests of r²SCAN on three strongly magnetic metals, the net moment's fall with pressure was within 12% of the measured one in two of them, but three times too small in YFe₂, and in 29 crystals whose d ln m/d ln V was 1 or more, another meta-GGA found no magnetic order in half, and typically differed by a factor of two in the rest."}, "caution": "The crystal's structure or ground state is in some doubt; see the notes after the results.", "values": {"log_moment_slope_with_log_volume": 12.7, "hydrostatic_bulk_modulus_GPa": 99.7}, "structure": {"cell": {"a": 10.486, "c": 5.692}, "sites": [["Ni", "16k", 0.1527, 0.6527, 0.25], ["Pd", "2a", 0, 0, 0], ["Pd", "2b", 0, 0, 0.5], ["Pd", "4c", 0, 0.5, 0], ["Se", "8h", 0.3296, 0.3296, 0], ["Se", "8i", 0.246, 0, 0]], "relaxed_in": "r²SCAN", "starting_structure": "a calculated one from the Materials Project"}, "ground_state": {"method": "r²SCAN", "program": "dft", "energy_above_hull_meV_per_atom": 19, "magnetic_order": "antiferromagnetic", "kind_of_order_is_decided_in_this_method": false}, "notes_on_the_results": {"notes": ["With 2% less and more volume (steps of 0.02 in ln V), and the shape and atoms relaxed, in the same magnetic order, the pressure changes by +2.11 and −1.88 GPa, which is a bulk modulus of 99.7 GPa. Each 1% of volume changes a by 0.22% and c by 0.57%.", "The integral of the spin density's size, which is 0.19 μB per atom, changes by −28.10% when squeezed and by +22.64% when stretched, so d ln m/d ln V is 12.69.", "The remaining notes are on the crystal's structure and ground state.", "The magnetic order is undecided, since the lowest states are too close to rank with confidence. DFT often gives a metal weak moments that the real one lacks, so this one's may not be real."]}, "run_times": {"this_property": ["r²SCAN relaxation in a fixed cell, 6 runs (40 atoms, 160 k-points, spin-polarised): from 2.4 min (1 step) to 4.8 min (3 steps) on 16 vCPUs (AMD EPYC), summing to 19 min."]}}